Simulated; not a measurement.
{"formula": "Cs3Sb2Cl9", "space_group": "P321", "property": "relaxed structure and ground state", "method": {"name": "RPBE", "program": "dft", "in_general": "The crystal is relaxed with density functional theory in a plane-wave PAW code, using RPBE, a GGA functional, with spin. DFT starts from a learned potential's guess (PET-MAD or PET-OMat) where that lies near the starting structure, and from the starting structure too where the guess goes far. A few collinear magnetic orders are tried wherever a moment survives, and the relaxation keeps the starting symmetry unless such an order lowers it. All this is at 0 K, for perfectly ordered crystals, without zero-point energy, spin–orbit coupling, a Hubbard U or long-range dispersion forces."}, "values": {"volume_Å3_per_atom": 40.89, "density_g_per_cm3": 2.79, "formation_energy_eV_per_atom": -1.433, "band_gap_eV": 2.69, "least_direct_gap_eV": 2.82, "magnetic_order": "none"}, "structure": {"cell": {"a": 8.199, "c": 9.834}, "sites": [["Cs", "1a", 0, 0, 0], ["Cs", "2d", "1/3", "2/3", 0.3262], ["Sb", "2d", "1/3", "2/3", 0.8259], ["Cl", "3e", 0.4627, 0, 0], ["Cl", "6g", 0.1622, 0.7894, 0.6807]], "relaxed_in": "RPBE", "starting_structure": "a measured one from the Crystallography Open Database", "before_relaxation": {"space_group": "P321", "cell": {"a": 7.633, "c": 9.345}, "sites": [["Cs", "1a", 0, 0, 0], ["Cs", "2d", "1/3", "2/3", 0.3241], ["Sb", "2d", "1/3", "2/3", 0.8139], ["Cl", "3e", 0.4706, 0, 0], ["Cl", "6g", 0.1517, 0.7947, 0.6781]]}}, "measured": ["Measured at an unlisted temperature: a = 7.633 Å and c = 9.345 Å (Zeitschrift für Kristallographie 134, 142, 1971; COD 8104220). The relaxed volume is 21.4% larger. In the measured cell, the relaxed fractional coordinates put every atom within 0.12 Å of its measured place."], "notes_on_the_results": {"notes": ["Relaxed Cs₃Sb₂Cl₉: space group P321, 14 atoms in the primitive cell, 40.89 Å³ per atom, 2.79 g/cm³", "Neighbours: Cs1 has 12 Cl (3 at 3.79, 6 at 4.11 and 3 at 4.41 Å) [CsCl₁₂ cuboctahedron]. Cs2 has 12 Cl at 3.91 to 4.31 Å [CsCl₁₂ cuboctahedron]. Sb has 6 Cl (3 at 2.54 and 3 at 2.94 Å). Cl1 has 2 Sb at 2.94 Å (168° apart) and 4 Cs (1 at 3.79, 2 at 4.00 and 1 at 4.41 Å). Cl2 has 1 Sb at 2.54 Å and 4 Cs at 3.91 to 4.31 Å.", "DFT ends in this structure both from the starting structure and from a learned potential's guess.", "Formation energy: −1.433 eV per atom, from bcc Cs (space group Im-3m), rhombohedral Sb (space group R-3m) and Cl₂ molecules.", "Magnetism: no moments survive from a start with parallel spins.", "Band gap (RPBE): 2.69 eV, indirect, from Γ to A. The least direct gap is 2.82 eV, at Γ."]}, "run_times": {"this_calculation": ["RPBE single point, 2 runs (14 atoms, 18 k-points, spin-polarised): 10 to 12 s each on 4 vCPUs (AMD EPYC).", "RPBE relaxation, 4 runs (14 atoms, 18 k-points): from 8 s (2 steps) to 32 s (11 steps) on 4 vCPUs (AMD EPYC), summing to 75 s.", "RPBE relaxation (14 atoms, 100 k-points, 2 steps): 7 s on 16 vCPUs (AMD EPYC).", "RPBE single point with band energies (14 atoms, 18 k-points, bands at 50 k-points): 16 s on 16 vCPUs (Intel Xeon).", "RPBE single point with band energies, 2 runs (14 atoms, 18 k-points): 13 s (bands at 19 k-points) and 13 s (bands at 9 k-points) on 4 vCPUs (AMD EPYC).", "Together these used 14 vCPU-minutes."]}}